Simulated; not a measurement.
{"formula": "Sr2LaIr", "space_group": "Amm2", "property": "Bader charges", "method": {"name": "r²SCAN+rVV10, with Bader's analysis of the density", "program": "our DFT code", "known_error": "In our tests on over 100 crystals, our DFT code's and VASP's mean charges of an element differed by 0.01 e in the median, and by about 0.3 e at most, in perchlorates, where our DFT code's match a calculation with all the electrons."}, "notes": ["A Bader charge is not an oxidation state: in a salt it's usually smaller, and in an alloy it also counts how the atoms share the space.", "Our own script averages the atoms' charges, and gives any maximum of the density on a bond between two like atoms of a non-metal or metalloid to those atoms.", "Electrons between the atoms, as in an electride, count as an atom's unless the density has a maximum there.", "The values leave out spin–orbit coupling."], "values": {"mean_charges_e": {"Sr": 0.74, "La": 0.64, "Ir": -2.12}, "mean_basin_volumes_Å3": {"Sr": 36.3, "La": 37.8, "Ir": 38.9}}, "structure": {"cell": {"a": 3.905, "b": 4.282, "c": 17.854}, "sites": [["Sr", "2a", 0, 0, 0], ["Sr", "2b", 0.5, 0, 0.3171], ["La", "2a", 0, 0, 0.6649], ["Ir", "2b", 0.5, 0, 0.1436]], "relaxed_in": "r²SCAN+rVV10", "starting_structure": "a calculated one from the Alexandria database"}, "ground_state": {"method": "r²SCAN+rVV10", "program": "our DFT code", "energy_above_hull_meV_per_atom": 85, "magnetic_order": "none"}, "run_times": {"this_property": ["Our DFT code, r²SCAN+rVV10 single point with Bader charges (4 atoms, 1,512 k-points): 20 s on 16 vCPUs (AMD EPYC)."]}}